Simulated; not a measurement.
{"formula": "Sr2MnO3F", "space_group": "P4/nmm", "property": "dielectric response", "method": {"name": "r²SCAN+U (U = 1.7 eV on Mn) finite displacements for the vibrations and the Born charges, by forces and Berry phases, and HSE06 perturbation theory for the electronic permittivity, at 0 K, in its magnetic order and averaged over that order's domains", "program": "dft", "known_error": "In our tests of this method on magnetic insulators in which HSE06 gave a value, most of them with a U, the electronic permittivity was typically 5% from the measured one (12 crystals, whose mean errors reached 10%), and the static one typically 7% (15, many measured at room temperature, whose mean errors reached 21%)."}, "notes": ["Perturbation theory here doesn't take r²SCAN with spin, so the electronic permittivity is HSE06's, on the same structure.", "The indices and the reflectance, at normal incidence, hold well below the gap and above the vibrations, and the polarisability is by Clausius and Mossotti's relation. A single permittivity is a mean over directions, and the single index and the reflectance follow from the mean electronic permittivity. The principal indices are listed lowest first, and the birefringence is their spread.", "Tensors have x along a and y in the plane of a and b, and a Born tensor is that of the atom at its site's listed position, with a row for each direction of the field. An element's sites are numbered in the structure's order.", "The listed frequencies are harmonic, at Γ and transverse, with each degenerate set given once. Stability away from Γ wasn't calculated.", "The remaining notes are on the crystal's structure and ground state.", "In our tests on oxides, the gap in r²SCAN with a U missed measured ones by 0.5 eV on average, and was about as often too wide as too narrow.", "r²SCAN+U can choose the wrong magnetic order, or give one to a crystal that really has none."], "caution": "Some of these results are doubtful; see the notes after them.", "values": {"static_permittivity": 15.8, "electronic_permittivity": 3.65, "ionic_permittivity": 12.1, "refractive_index": 1.91, "principal_refractive_indices": [1.795, 1.965, 1.965], "birefringence": 0.17, "reflectance_below_the_gap": 0.098, "electronic_polarisability_Å3_per_formula_unit": 10.8, "static_permittivity_tensor": [[18.5, 0, 0], [0, 18.5, 0], [0, 0, 10.4]], "electronic_permittivity_tensor": [[3.86, 0, 0], [0, 3.86, 0], [0, 0, 3.22]], "born_charges_e": [{"site": "Sr1", "mean": 2.33, "tensor": [[2.41, 0, 0], [0, 2.41, 0], [0, 0, 2.16]]}, {"site": "Sr2", "mean": 2.55, "tensor": [[2.28, 0, 0], [0, 2.28, 0], [0, 0, 3.09]]}, {"site": "Mn", "mean": 3.55, "tensor": [[4.38, 0, 0], [0, 4.38, 0], [0, 0, 1.89]]}, {"site": "O1", "mean": -2.14, "tensor": [[-2.01, 0, 0], [0, -2.01, 0], [0, 0, -2.4]]}, {"site": "O2", "mean": -2.42, "tensor": [[-1.67, 0, 0], [0, -4.2, 0], [0, 0, -1.39]]}, {"site": "F", "mean": -1.44, "tensor": [[-1.18, 0, 0], [0, -1.18, 0], [0, 0, -1.97]]}], "infrared_active_frequencies_cm-1": [93, 104, 138, 176, 211, 223, 273, 375, 413, 552, 589], "permittivity_that_each_adds": [2.15, 1.88, 0.38, 2.25, 0.59, 0.96, 1.21, 1.52, 0.14, 0.09, 0.97], "other_optical_frequencies_cm-1": [59, 114, 134, 155, 183, 188, 221, 222, 234, 246, 278, 375, 451, 543, 589], "highest_polar_longitudinal_frequency_cm-1": 736}, "structure": {"origin_choice": 2, "cell": {"a": 3.779, "c": 13.513}, "sites": [["Sr", "2c", 0.25, 0.25, 0.0989], ["Sr", "2c", 0.25, 0.25, 0.3783], ["Mn", "2c", 0.25, 0.25, 0.7662], ["O", "2c", 0.25, 0.25, 0.9172], ["O", "4f", 0.75, 0.25, 0.2558], ["F", "2c", 0.25, 0.25, 0.5632]], "relaxed_in": "r²SCAN+U (U = 1.7 eV on Mn)", "starting_structure": "a calculated one from the Open Quantum Materials Database"}, "ground_state": {"method": "r²SCAN+U", "program": "dft", "energy_above_hull_meV_per_atom": 27, "magnetic_order": "antiferromagnetic", "kind_of_order_is_decided_in_this_method": false}, "notes_on_the_results": {"notes": ["Of the 12.1 that the ions add to the mean permittivity, 2.25 comes from the vibration at 176 cm⁻¹ (kinetic energy 34% Sr, 33% O and 33% Mn), 2.15 from that at 93 cm⁻¹ (65% Sr and 33% F) and 1.88 from that at 104 cm⁻¹ (59% F and 38% Sr). The polar vibrations' mean frequency, weighted by what each adds and taken over inverse squares, is 145 cm⁻¹.", "The lowest optical vibration's kinetic energy is 64% Sr, 21% Mn and 15% O, and the highest one's 91% O.", "Where the gap without exact exchange is narrow or closed, as it is here, HSE06's electronic permittivity can be far off.", "Whether it has a gap depends on its magnetic state, since it is a metal in at least one other that was tried.", "The structure's symmetry forbids piezoelectricity.", "For comparison, the crystal was relaxed again and calculated wholly in PBEsol, with a U of 3.9 eV on Mn. Its volume there is 1.3% smaller. Its gap on the k-mesh is then 1.24 eV. That gives a mean electronic permittivity of 4.28 and a static one of 18.6, with the lowest vibration at 56 cm⁻¹. That relaxation, and any run in PBEsol with phonons or Berry phases, count in this record's times, but not in its values."]}, "run_times": {"this_property": ["r²SCAN+U finite-difference Γ-point phonons with their ground state (28 atoms, 64 k-points, spin-polarised): 8.4 min on 16 vCPUs (Intel Xeon).", "r²SCAN+U single point with Berry-phase polarisation, 19 runs (28 atoms, 147 k-points, spin-polarised): 10 s to 5.8 min each on 16 vCPUs, summing to 32 min.", "HSE06 single point (28 atoms, 32 k-points, spin-polarised): 12 min on 16 vCPUs (Intel Xeon).", "HSE06 DFPT permittivity and Born charges with their ground state (28 atoms, 32 k-points, further k-points of its own for the field's response, spin-polarised): 22 min on 32 vCPUs (Intel Xeon).", "PBEsol+U single point, 2 runs (28 atoms, 32 k-points, spin-polarised): 23 to 25 s each on 4 vCPUs (AMD EPYC).", "PBEsol+U single point (28 atoms, 100 k-points, spin-polarised): 13 s on 16 vCPUs (AMD EPYC).", "PBEsol+U search for the lowest filling of the orbitals (28 atoms, 8 k-points, spin-polarised, light settings): 15 s on 4 vCPUs (AMD EPYC).", "PBEsol+U relaxation (28 atoms, 32 k-points, spin-polarised, 6 steps): 19 s on 16 vCPUs (AMD EPYC).", "PBEsol+U single point with band energies, 2 runs (28 atoms, 100 k-points, spin-polarised): 16 s (bands at 15 k-points) and 41 s (bands at 39 k-points) on 16 vCPUs.", "PBEsol+U DFPT Γ-point phonons, permittivity and Born charges with their ground state (28 atoms, 64 k-points, further k-points of its own for the field's response, spin-polarised): 5.5 min on 16 vCPUs (Intel Xeon).", "Together these used 28 vCPU-hours."]}}